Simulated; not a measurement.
{"formula": "Fe4OF7", "space_group": "Cc", "property": "relaxed structure and formation energy", "method": {"name": "r²SCAN+U (U = 2.5 eV on Fe)", "program": "dft", "known_error": "On oxides and halides with a U in our tests, it missed measured formation enthalpies by 0.03 eV per atom and volumes by 1% on average. Its competing phases and elements may have used any of our builds. Put on one zero, their energies agreed within 0.13 meV per atom in nine of ten, but about one magnetic run in fifty ended in another state."}, "notes": ["A learned potential took the relaxation's first steps, and DFT finished it. No distortion of lower symmetry was looked for, except any that an order of spins or orbitals brings, so the crystal may be unstable against one.", "The hull is built from a list of measured and predicted phases of these elements, in the same method. Most of those were relaxed by a learned potential and then loosely by DFT, which in a few left the potential's cell as it was.", "The energies of the metals with a U, and of O₂, F₂ and Cl₂, each have a shift that is fitted to measured formation enthalpies.", "In our tests on fluorides of Cr and Co, the method favoured the metal's higher valence by about 0.2 eV per metal atom, which bears on the energy above the hull.", "A label such as Fe1 counts that element's sites, in the structure's order.", "The formation energy is relative to Fe's fitted energy, O₂'s fitted energy and F₂'s fitted energy.", "Its gap is called direct or indirect in the zone of the magnetic cell, which is twice as large as the crystal's primitive cell and folds its bands.", "In our tests on five chlorides and bromides, the gap in r²SCAN with a U was up to 1.5 eV too narrow. We have tested no fluoride, whose gap may be several eV too narrow.", "r²SCAN+U can choose the wrong magnetic order, or give one to a crystal that really has none."], "caution": "Some of these results are doubtful; see the notes after them.", "values": {"formation_energy_eV_per_atom": -2.394, "energy_above_hull_meV_per_atom": 38, "band_gap_eV": 1.11, "gap_is_direct": true, "least_direct_gap_eV": 1.11, "density_g_per_cm3": 4.32, "volume_Å3_per_atom": 11.94, "magnetic_order": "antiferromagnetic", "kind_of_order_is_decided_in_this_method": true, "net_moment_μB_per_formula_unit": 0.0, "dimensions_of_bonding": 3, "is_polar": true, "nearest_neighbours_Å": {"Fe–O": 1.8, "Fe–F": 1.97}, "neighbours": {"Fe1 and Fe2": "1 O at 1.80 to 1.93 Å and 5 F at 2.00 to 2.17 Å [FeOF₅ octahedron, uneven bonds, angles 75 to 105°]", "Fe3": "5 F at 1.97 to 2.23 Å and 1 O at 2.05 Å [FeF₅O octahedron, uneven bonds, angles 72 to 111°]", "Fe4": "6 F at 1.97 to 2.12 Å [FeF₆ octahedron, angles 79 to 101°]", "O": "3 Fe (1 at 1.80, 1 at 1.93 and 1 at 2.05 Å)", "F1, F2, F3 and F5": "3 Fe at 1.97 to 2.23 Å", "F4": "3 Fe (1 at 1.97, 1 at 2.08 and 1 at 2.13 Å)", "F6": "3 Fe (1 at 2.03, 1 at 2.17 and 1 at 2.21 Å)", "F7": "3 Fe (1 at 2.05, 1 at 2.10 and 1 at 2.15 Å)"}, "shortest_distances_of_other_pairs_Å": {"Fe–Fe": 3.07}, "lowest_mixture_of_other_formulas": [{"formula": "FeF2", "space_group": "P4_2/mnm", "share_of_atoms": 0.75, "formation_energy_eV_per_atom": -2.537, "structure_is_from": "the Materials Project"}, {"formula": "Fe2O3", "space_group": "R-3c", "share_of_atoms": 0.139, "formation_energy_eV_per_atom": -1.703, "structure_is_from": "the Materials Project"}, {"formula": "FeF3", "space_group": "R-3c", "share_of_atoms": 0.111, "formation_energy_eV_per_atom": -2.638, "structure_is_from": "the Materials Project"}], "energy_above_that_mixture_meV_per_atom": 38}, "structure": {"cell": {"a": 6.482, "b": 18.831, "c": 5.706, "beta": 124.64}, "sites": [["Fe", "4a", 0, 0.0658, 0], ["Fe", "4a", 0.008, 0.1847, 0.5537], ["Fe", "4a", 0.4809, 0.0674, 0.0155], ["Fe", "4a", 0.4859, 0.1875, 0.5207], ["O", "4a", 0.1335, 0.1111, 0.8376], ["F", "4a", 0.1399, 0.1326, 0.3282], ["F", "4a", 0.1424, 0.3618, 0.8229], ["F", "4a", 0.1569, 0.3911, 0.3194], ["F", "4a", 0.33, 0.2605, 0.2207], ["F", "4a", 0.3295, 0.0126, 0.2346], ["F", "4a", 0.3481, 0.4858, 0.7118], ["F", "4a", 0.3613, 0.2382, 0.7465]], "relaxed_in": "r²SCAN+U (U = 2.5 eV on Fe)", "before_relaxation": {"source": "a calculated one from the Alexandria database", "space_group": "Cc", "cell": {"a": 6.513, "b": 19.242, "c": 5.791, "beta": 124.13}, "sites": [["Fe", "4a", 0, 0.0654, 0], ["Fe", "4a", 0.0016, 0.1857, 0.5441], ["Fe", "4a", 0.4797, 0.0667, 0.016], ["Fe", "4a", 0.4857, 0.1873, 0.5177], ["O", "4a", 0.1312, 0.1104, 0.833], ["F", "4a", 0.1391, 0.1327, 0.3231], ["F", "4a", 0.1407, 0.3617, 0.8201], ["F", "4a", 0.1572, 0.3918, 0.3181], ["F", "4a", 0.3284, 0.2606, 0.2182], ["F", "4a", 0.3285, 0.0132, 0.23], ["F", "4a", 0.3495, 0.486, 0.709], ["F", "4a", 0.3567, 0.2374, 0.7388]]}}, "notes_on_the_results": {"notes": ["Through their 1 O and 5 F, Fe1 to Fe3 each share edges with 2 Fe, and corners with 8 Fe (Fe–O/F–Fe 120 to 139°). Through its 6 F, Fe4 shares edges with 2 Fe, and corners with 8 Fe (Fe–F–Fe 120 to 134°).", "Another structure of this formula, one from the Materials Project in space group Cm, lies 7 meV per atom below the crystal. That structure has a formation energy of −2.402 eV per atom and 11.9 Å³ per atom, and is listed with 12 atoms in its primitive cell. On its own mesh of k-points, that structure's gap is 1.3 eV in r²SCAN+U (a full calculation may find another magnetic order, and a gap that differs by about 1 eV).", "Occupations of the d shells' natural orbitals, out of 1 for each spin, with U = 2.5 eV on Fe: Fe1, majority 1.00 × 2, 0.99 × 3 and minority 0.25, 0.18, 0.17, 0.14, 0.05; Fe2, majority 1.00 × 3, 0.99, 0.98 and minority 0.99, 0.12, 0.05, 0.04 × 2; Fe3, majority 1.00 × 3, 0.99, 0.98 and minority 0.99, 0.11, 0.06, 0.04, 0.03; Fe4, majority 1.00 × 4, 0.99 and minority 0.99, 0.10, 0.06, 0.03 × 2.", "The electrons with a U may settle in several states, and this is the lowest that a search found in this cell."]}, "run_times": {"relaxation_and_ground_state": ["The learned potential PET-OMat, first guess at the structure, which DFT may not use (24 atoms): 13 s on 4 vCPUs (AMD EPYC).", "r²SCAN+U single point, 4 runs (24 atoms): from 23 s (48 k-points, light settings) to 2.1 min (32 k-points, spin-polarised) on 4 vCPUs (Intel Xeon), summing to 5.6 min.", "r²SCAN+U single point, 94 runs (spin-polarised): from 17 s (48 atoms, 12 k-points, light settings) to 3.9 min (24 atoms, 128 k-points) on 16 vCPUs (Intel Xeon), summing to 74 min.", "r²SCAN+U search for the lowest filling of the orbitals (24 atoms, 12 k-points, spin-polarised, light settings): 24 min on 4 vCPUs (Intel Xeon).", "r²SCAN+U search for the lowest filling of the orbitals (48 atoms, 9 k-points, spin-polarised, light settings): 49 s on 16 vCPUs (Intel Xeon).", "r²SCAN+U relaxation, 7 runs (spin-polarised): from 47 s (48 atoms, 16 k-points, 7 steps) to 97 s (48 atoms, 16 k-points, 8 steps) on 16 vCPUs (Intel Xeon), summing to 8.5 min.", "r²SCAN+U single point with band energies, 2 runs (48 atoms, 64 k-points, spin-polarised): 1.9 min (bands at 25 k-points) and 5.2 min (bands at 56 k-points) on 16 vCPUs (Intel Xeon).", "Together these used 26 vCPU-hours."]}}